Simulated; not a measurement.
{"formula": "FeCo5In4", "space_group": "P4/mmm", "property": "relaxed structure and formation energy", "method": {"name": "r²SCAN", "program": "dft", "known_error": "On magnetic metals in our tests, it missed measured formation enthalpies by 0.08 eV per atom and volumes by 2% on average. Its competing phases and elements may have used any of our builds. Put on one zero, their energies agreed within 0.13 meV per atom in nine of ten, but about one magnetic run in fifty ended in another state."}, "notes": ["The hull is built from a list of measured and predicted phases of these elements, in the same method. Most of those were relaxed by a learned potential and then loosely by DFT, which in a few left the potential's cell as it was.", "In our tests the cohesive energies of 22 transition metals missed by 0.4 eV per atom on average, and a compound carries its elements' errors in proportion.", "The states at the Fermi level are averaged over about 0.1 eV.", "A label such as Co1 counts that element's sites, in the structure's order.", "Our list of phases has no other structure of this formula, so none was compared.", "r²SCAN puts the magnetic metals Cr, Fe and Co too low in energy beside many of their compounds, so one that has been made can seem unstable, most of all where that element is among its competing phases. In our tests, the formation energies of CoSb, Co₂P, Zr₂Co, HfCo₂, FeGe, FeSi and Cr₃Si lay about 0.1 to 0.2 eV per atom above measured ones, but those of Pt's alloys with Cr or Fe (CrPt₃, FePt, FePt₃ and Fe₃Pt) lay about as far below.", "r²SCAN can give a metal moments that are too large, or that the real one lacks, and can choose the wrong order."], "values": {"formation_energy_eV_per_atom": 0.123, "energy_above_hull_meV_per_atom": 173, "cohesive_energy_eV_per_atom": 3.67, "band_gap_eV": 0.0, "states_at_fermi_level_per_eV_per_atom": 0.42, "unenhanced_sommerfeld_coefficient_mJ_per_K2_per_mol_of_atoms": 1.0, "density_g_per_cm3": 9.38, "volume_Å3_per_atom": 14.33, "magnetic_order": "ferrimagnetic", "kind_of_order_is_decided_in_this_method": true, "net_moment_μB_per_formula_unit": 5.65, "dimensions_of_bonding": 3, "is_polar": false, "nearest_neighbours_Å": {"Fe–Co": 2.52, "Co–In": 2.67}, "neighbours": {"Fe": "8 Co at 2.52 Å and 2 In at 2.93 Å", "Co1": "8 In at 2.69 Å and 4 Co at 3.05 Å", "Co2": "4 Fe at 2.52 Å, 5 Co (1 at 2.60 and 4 at 3.05 Å) and 4 In at 2.71 Å", "Co3": "8 In (4 at 2.67 and 4 at 2.68 Å) and 4 Co at 3.05 Å", "In1": "8 Co (4 at 2.68 and 4 at 2.71 Å), 1 Fe at 2.93 Å and 4 In at 3.05 Å", "In2": "8 Co (4 at 2.67 and 4 at 2.69 Å) and 4 In at 3.05 Å"}, "shortest_distances_of_other_pairs_Å": {"Fe–Fe": 3.05}, "lowest_mixture_of_other_formulas": [{"formula": "CoIn3", "space_group": "P4_2/mnm", "share_of_atoms": 0.533, "formation_energy_eV_per_atom": -0.011, "structure_is_from": "the Materials Project"}, {"formula": "Fe3Co4", "space_group": "I4/mmm", "share_of_atoms": 0.233, "formation_energy_eV_per_atom": -0.189, "structure_is_from": "Alexandria"}, {"formula": "Co", "share_of_atoms": 0.233}], "energy_above_that_mixture_meV_per_atom": 173}, "structure": {"cell": {"a": 3.053, "c": 15.374}, "sites": [["Fe", "1a", 0, 0, 0], ["Co", "1d", 0.5, 0.5, 0.5], ["Co", "2h", 0.5, 0.5, 0.0846], ["Co", "2h", 0.5, 0.5, 0.2935], ["In", "2g", 0, 0, 0.1906], ["In", "2g", 0, 0, 0.3961]], "relaxed_in": "r²SCAN", "before_relaxation": {"source": "a guess, made by putting other elements into a known structure and scaling its cell", "space_group": "P4/mmm", "cell": {"a": 3.03, "c": 15.177}, "sites": [["Fe", "1a", 0, 0, 0], ["Co", "1d", 0.5, 0.5, 0.5], ["Co", "2h", 0.5, 0.5, 0.1006], ["Co", "2h", 0.5, 0.5, 0.3001], ["In", "2g", 0, 0, 0.197], ["In", "2g", 0, 0, 0.3991]]}}, "notes_on_the_results": {"notes": ["DFT reaches this structure both by itself and after a learned potential has taken the relaxation's first steps. No distortion of lower symmetry was looked for, except any that an order of spins or orbitals brings, so the crystal may be unstable against one.", "The formation energy is relative to ferromagnetic bcc Fe, ferromagnetic fcc Co (lower in r²SCAN than its usual form) and tetragonal In."]}, "run_times": {"relaxation_and_ground_state": ["The learned potential PET-OMat, first guess at the structure, which DFT may not use (10 atoms): 9 s on 4 vCPUs (AMD EPYC).", "r²SCAN single point, 13 runs (10 atoms): from 10 s (324 k-points, light settings) to 36 s (324 k-points, spin-polarised, light settings) on 4 vCPUs (AMD EPYC), summing to 4.3 min.", "r²SCAN single point, 18 runs (spin-polarised): from 12 s (10 atoms, 676 k-points) to 39 s (20 atoms, 336 k-points) on 16 vCPUs (AMD EPYC), summing to 6.6 min.", "r²SCAN relaxation, 4 runs (spin-polarised): from 9 s (10 atoms, 288 k-points, 5 steps) to 72 s (20 atoms, 140 k-points, 6 steps) on 16 vCPUs (AMD EPYC), summing to 2.3 min.", "r²SCAN relaxation (10 atoms, 98 k-points, spin-polarised, 5 steps): 26 s on 4 vCPUs (AMD EPYC).", "r²SCAN single point with band energies (10 atoms, 676 k-points, bands at 162 k-points, spin-polarised): 21 s on 16 vCPUs (AMD EPYC).", "Together these used 2.8 vCPU-hours."]}}